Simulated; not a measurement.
{"material": "amorphous Sn₆₁Ga₃₂Zn₇ oxide", "nominal_atomic_percent": {"Ga": 11.55, "O": 63.9, "Sn": 22.02, "Zn": 2.53}, "how_its_cells_were_made": "The learned potential PET-MAD-S 1.6 cooled 6 melts of about 101 atoms (starting temperature 3300 to 3800 K) at 72 to 84 K/ps, with its pressure corrected to DFT's, to 45% of their starting temperature, and then to 300 K in a few ps. VASP, in r²SCAN+rVV10 without spin, then relaxed each glass's atoms and volume at 0 K. Springs kept the hot anions from pairing. So fast a quench leaves more disorder than a real glass has, and the composition may really crystallise or unmix.", "cell": "Number 2 of 6. One cell's values scatter about the glass's.", "atoms_in_the_cell": {"Ga": 12, "O": 65, "Sn": 22, "Zn": 3}, "structure": {"method": "A learned potential's quench, last relaxed in r²SCAN+rVV10 by our DFT code.", "cubic_cell_side_angstrom": 10.765, "positions_angstrom": {"Ga": [[9.56, 7.07, 10.45], [9.41, 3.68, 0.07], [9.73, 0.34, 9.44], [1.78, 7.3, 8.91], [2.82, 5.38, 5.52], [1.28, 5.0, 0.61], [8.49, 9.71, 1.48], [4.13, 9.17, 1.52], [4.47, 2.62, 3.84], [10.18, 5.71, 2.87], [8.33, 5.33, 8.09], [2.3, 0.35, 3.42]], "O": [[3.5, 7.5, 2.1], [9.4, 1.31, 5.4], [1.21, 0.27, 1.76], [2.89, 1.64, 10.32], [8.35, 3.94, 9.35], [0.42, 8.13, 1.92], [5.91, 1.2, 3.52], [8.85, 10.11, 8.0], [6.02, 5.65, 4.44], [2.9, 9.49, 0.14], [10.52, 3.34, 6.56], [2.19, 6.5, 10.67], [3.01, 4.38, 1.19], [0.65, 3.29, 1.56], [8.1, 6.86, 9.25], [6.31, 7.35, 6.96], [5.78, 9.23, 0.85], [4.64, 3.23, 8.25], [7.64, 3.42, 3.74], [5.77, 1.97, 0.2], [10.35, 4.1, 3.83], [0.92, 0.06, 9.72], [2.1, 2.66, 7.19], [5.97, 6.33, 1.38], [7.6, 0.49, 1.14], [8.87, 9.66, 3.23], [0.97, 7.84, 7.03], [1.74, 0.02, 7.04], [4.35, 5.7, 6.48], [8.71, 5.36, 6.14], [8.4, 6.28, 3.07], [0.27, 7.99, 9.82], [3.04, 4.08, 4.29], [5.08, 4.51, 10.3], [9.7, 9.97, 0.14], [2.89, 8.72, 8.3], [4.34, 9.03, 5.82], [10.07, 5.49, 0.7], [10.28, 5.77, 8.2], [1.13, 5.29, 6.07], [10.51, 7.11, 4.27], [3.93, 10.12, 3.05], [4.42, 0.45, 8.14], [4.78, 6.98, 9.76], [1.69, 9.42, 4.34], [8.84, 8.12, 6.08], [1.26, 5.66, 2.61], [3.77, 0.8, 5.18], [6.8, 10.51, 6.19], [5.41, 3.55, 2.42], [7.87, 3.74, 1.22], [6.57, 9.24, 9.21], [1.19, 1.62, 4.43], [7.6, 2.95, 6.55], [10.04, 1.47, 8.03], [6.37, 8.52, 4.18], [7.19, 1.38, 8.82], [0.75, 3.78, 9.87], [2.51, 5.58, 8.33], [5.01, 2.98, 5.56], [6.49, 4.89, 7.95], [3.06, 2.03, 2.69], [8.28, 7.93, 0.82], [9.85, 1.85, 10.74], [3.0, 7.08, 4.79]], "Sn": [[4.04, 6.01, 0.73], [2.87, 10.6, 9.14], [6.92, 2.1, 2.03], [2.36, 9.06, 6.25], [0.5, 1.46, 6.36], [8.43, 8.04, 4.13], [1.48, 3.36, 3.36], [1.07, 1.78, 0.31], [3.96, 1.93, 6.88], [8.17, 1.1, 7.05], [9.02, 3.43, 5.21], [4.55, 5.34, 8.47], [6.84, 5.02, 2.68], [7.37, 8.9, 7.42], [6.55, 7.7, 10.51], [10.35, 6.63, 6.27], [1.75, 7.6, 3.27], [6.42, 3.16, 9.35], [0.85, 9.4, 0.52], [5.36, 10.37, 4.61], [0.95, 4.25, 7.91], [5.19, 7.24, 5.33]], "Zn": [[6.25, 4.36, 6.0], [4.05, 2.82, 0.67], [6.38, 0.14, 10.25]]}}, "density": {"method": "The volume that VASP's r²SCAN+rVV10 gave after the learned potential's quench.", "known_error": "It was 4% from the measured density (root mean square) in 45 oxide glasses and dense films.", "g_per_cm3": 6.23}, "thermal_conductivity": {"method": "Calculated by the harmonic theory of Allen and Feldman, in r²SCAN+rVV10 without spin, by our plane-wave PAW DFT code. That relaxed the cell's atoms again at its volume, to 0.003 eV/Å, and found its force constants by perturbation theory, at 500 eV and Γ. They were interpolated to 4×4×4 wavevectors, with the long-ranged forces of the Born charges. A mode's diffusivity sums its couplings to the others by the heat flux, and we gave that sum's delta function a Gaussian's standard deviation of 1.1 meV, which is four spacings of the lower half of the modes. The modes have Bose–Einstein statistics, and the structure is frozen at every temperature. Anharmonicity, the long free paths of sound waves, any electrons' heat and a film's interfaces are left out.", "known_error": "It usually reads low, and it failed its check on films. For about 55 bulk oxide glasses at room temperature, it gave a median 0.8 of the measured value, and 0.65 to 1.1 for eight in ten. About a quarter of those were measured as diffusivities, which we multiplied by our own heat capacities. For 19 oxide and nitride films the median was 0.8 too, but that range was 0.5 to 1.6, and it predicted the changes between one laboratory's films no better than assuming none. In–Zn and In–Ga–Zn oxides read 0.45 to 0.75, and no oxide of Hf or Zr could be checked. Other temperatures are nearly unchecked, and the cold values can be much lower still, as Si₃N₄'s was at 100 K.", "at_300_k_w_per_m_k": 0.862, "along_x_y_and_z_at_300_k_w_per_m_k": [0.858, 0.896, 0.832], "by_temperature_w_per_m_k": {"100 K": 0.458, "150 K": 0.619, "200 K": 0.73, "250 K": 0.808, "300 K": 0.862, "400 K": 0.929, "500 K": 0.966, "600 K": 0.987}}, "dielectric_response": {"method": "Perturbation theory in r²SCAN+rVV10 by our DFT code, on a shifted 2×2×2 mesh, with the ions' part from the harmonic modes at Γ. One soft mode can dominate that part in a cell.", "known_error": "These weren't themselves checked against measurements. In 356 oxide cells both constants were a median 2% above those of a method in VASP, whose static constant erred by about 25% against measured oxides. That one was 1.6 to 1.8 times too high for five of nine films with much La or Zr, and only 0.4 to 0.6 of the four highest measured constants, those of Nb₂O₅, SrTa₂O₆, LaLuO₃ and a bismuth borate.", "electronic_dielectric_constant": 4.14, "static_dielectric_constant": 14.3, "mean_born_charges_e": {"Ga": 3.13, "O": -2.06, "Sn": 4.06, "Zn": 2.32}}, "run_times": ["r²SCAN+rVV10 relaxation, perturbation theory with a field and Allen–Feldman sums in our DFT code (102 atoms): 691 s on 16 vCPUs (AMD EPYC)."]}